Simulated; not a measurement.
{"formula": "Tl2MgF8", "space_group": "C2/m", "property": "Bader charges", "method": {"name": "r²SCAN, with Bader's analysis of the density", "program": "our DFT code", "known_error": "In our tests on over 100 crystals, our DFT code's and VASP's mean charges of an element differed by 0.01 e in the median, and by about 0.3 e at most, in perchlorates, where our DFT code's match a calculation with all the electrons."}, "notes": ["Sites are numbered by element in the order of the structure's list, and are given only where an element's atoms differ by 0.05 e or more.", "A Bader charge is not an oxidation state: in a salt it's usually smaller, and in an alloy it also counts how the atoms share the space.", "Our own script averages the atoms' charges, and gives any maximum of the density on a bond between two like atoms of a non-metal or metalloid to those atoms.", "The values leave out spin–orbit coupling.", "The remaining notes are on the crystal's structure and ground state.", "The gap of a halide in r²SCAN is typically 25 to 35% too narrow, by our tests."], "structure": {"cell": {"a": 9.101, "b": 6.9, "c": 4.789, "beta": 107.27}, "sites": [["Tl", "4i", 0.3245, 0, 0.5991], ["Mg", "2a", 0, 0, 0], ["F", "4i", 0.1355, 0, 0.7601], ["F", "4i", 0.4243, 0, 0.2217], ["F", "8j", 0.1431, 0.1915, 0.2608]], "relaxed_in": "r²SCAN", "starting_structure": "a calculated one from the Alexandria database"}, "values": {"mean_charges_e": {"Tl": 2.0, "Mg": 1.8, "F": -0.73}, "charges_of_unlike_sites_e": {"F1": -0.74, "F2": -0.67, "F3": -0.75}, "mean_basin_volumes_Å3": {"Tl": 14.0, "Mg": 4.5, "F": 13.9}}, "ground_state": {"method": "r²SCAN", "program": "our DFT code", "energy_above_hull_meV_per_atom": 16, "magnetic_order": "none"}, "run_times": {"this_property": ["Our DFT code, r²SCAN single point with Bader charges (11 atoms, 288 k-points): 28 s on 4 vCPUs (Intel Xeon)."]}}